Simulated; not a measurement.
{"formula": "Y3Mg3N", "space_group": "Fd-3m", "property": "orbital make-up of the electronic states", "method": {"name": "r²SCAN, with Löwdin's projections of the states", "program": "our DFT code", "known_error": "In our tests on 61 crystals, our DFT code and VASP agreed within 0.05 eV on a centre and 1 point on a share nine times in ten, but another choice of orbitals often changes a share by 10 to 60% of itself, and typically moves a centre by 0.1 eV, or by 0.3 for an early metal's d and 0.7 for a metal's p."}, "notes": ["Our DFT code projects the states on free atoms' orbitals, made orthogonal by Löwdin's method, and our own script averages over energy, so counts and shares are approximate.", "A shell's centre is the mean energy of the middle 80% of its filled states, over all its element's atoms, and its marks are the means around their 10% and 90% points. Its count includes its share of the bonds, so a formally empty shell has one too.", "What a shell has below the lowest energy that is counted, as in the 2s bands of N, O and F, is left out, so its count can be short.", "Energies are from the Fermi level, and states are counted down to −12 eV. A shell may have gaps between its marks, so its centre is a mean and needn't be a level. Weight in a distant band can pull a mark far out, and the centre too.", "Densities of states are of both spins, and are converged to about 5%, except beside narrow peaks and in dips. Those at the Fermi level are averaged over about 0.1 eV, so beside a steep edge they take in its tail.", "The rest of the states lies in shells that aren't named, such as most elements' outer s, or in no orbital, as between the atoms. Most metals' empty p shells aren't projected on, so their neighbours' counts and shares take in part of that weight.", "The d shell of Y is wide enough to take in part of the neighbours' states, so its weight in the filled states and at the Fermi level can be too high."], "values": {"filled_shells": {"Y 4d": {"electrons_per_atom": 2.1, "centre_eV": -1.52, "lower_mark_eV": -3.7, "upper_mark_eV": -0.2}, "N 2p": {"electrons_per_atom": 4.2, "centre_eV": -3.17, "lower_mark_eV": -4.0, "upper_mark_eV": -2.2}}, "states_at_the_fermi_level_per_eV_per_atom": 0.49, "mean_states_per_eV_per_atom_in_ranges_from_the_fermi_level": {"−1.5 to 0 eV": 0.61, "−0.3 to 0 eV": 0.8, "0 to 0.3 eV": 0.3, "0 to 1.5 eV": 0.6}, "shares_at_the_fermi_level_percent": {"Y 4d": 68, "N 2p": 1, "the rest": 31}, "states_at_the_fermi_level_per_eV_per_atom_of_its_element": {"Y 4d": 0.78, "N 2p": 0.023}}, "structure": {"origin_choice": 2, "cell": {"a": 13.602}, "sites": [["Y", "48f", 0.4448, 0.125, 0.125], ["Mg", "16c", 0, 0, 0], ["Mg", "32e", 0.2047, 0.2047, 0.2047], ["N", "16d", 0.5, 0.5, 0.5]], "relaxed_in": "r²SCAN", "starting_structure": "a calculated one from the Alexandria database"}, "ground_state": {"method": "r²SCAN", "program": "our DFT code", "energy_above_hull_meV_per_atom": 61, "magnetic_order": "none"}, "notes_on_the_results": {"notes": ["Within 1.5 eV of the Fermi level the density of states, per eV and atom and averaged over about 0.1 eV, is highest (1.13) at +0.75 eV. It stays above half of that from +0.43 to +1.03 eV. Within 1.5 eV of the Fermi level it is lowest (0.25) at +0.20 eV."]}, "run_times": {"this_property": ["Our DFT code, r²SCAN single point with density of states (28 atoms, 5×5×5 k-mesh, 9×9×9 k-mesh for the density of states): 33 s on 16 vCPUs (AMD EPYC)."]}}